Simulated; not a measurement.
{"formula": "Ca2Ir3AuGe4", "space_group": "P-4m2", "property": "orbital make-up of the electronic states", "method": {"name": "r²SCAN, with Löwdin's projections of the states", "program": "our DFT code", "known_error": "In our tests on 61 crystals, our DFT code and VASP agreed within 0.05 eV on a centre and 1 point on a share nine times in ten, but another choice of orbitals often changes a share by 10 to 60% of itself, and typically moves a centre by 0.1 eV, or by 0.3 for an early metal's d and 0.7 for a metal's p."}, "notes": ["Our DFT code projects the states on free atoms' orbitals, made orthogonal by Löwdin's method, and our own script averages over energy, so counts and shares are approximate.", "A shell's centre is the mean energy of the middle 80% of its filled states, over all its element's atoms, and its marks are the means around their 10% and 90% points. Its count includes its share of the bonds, so a formally empty shell has one too.", "Energies are from the Fermi level, and states are counted down to −12 eV, or −17 for Ge 4s and Ge 4p. A shell may have gaps between its marks, so its centre is a mean and needn't be a level. Weight in a distant band can pull a mark far out, and the centre too.", "Densities of states are of both spins, and are converged to about 5%, except beside narrow peaks and in dips. Those at the Fermi level are averaged over about 0.1 eV, so beside a steep edge they take in its tail.", "The rest of the states lies in shells that aren't named, such as most elements' outer s, or in no orbital, as between the atoms. Most metals' empty p shells aren't projected on, so their neighbours' counts and shares take in part of that weight.", "The empty d shell of Ca is projected on for the shares, and not for the counts.", "The d shell of Ca is wide enough to take in part of the neighbours' states, so its weight at the Fermi level can be too high.", "These states are calculated without spin–orbit coupling, which would split Au 5d and Ir 5d."], "values": {"filled_shells": {"Ir 5d": {"electrons_per_atom": 8.2, "centre_eV": -2.97, "lower_mark_eV": -5.4, "upper_mark_eV": -1.2}, "Au 5d": {"electrons_per_atom": 9.6, "centre_eV": -5.67, "lower_mark_eV": -6.9, "upper_mark_eV": -3.5}, "Ge 4s": {"electrons_per_atom": 1.5, "centre_eV": -9.41, "lower_mark_eV": -11.2, "upper_mark_eV": -3.5}, "Ge 4p": {"electrons_per_atom": 3.0, "centre_eV": -3.98, "lower_mark_eV": -7.0, "upper_mark_eV": -0.7}}, "states_at_the_fermi_level_per_eV_per_atom": 0.54, "mean_states_per_eV_per_atom_in_ranges_from_the_fermi_level": {"−1.5 to 0 eV": 0.46, "−0.3 to 0 eV": 0.59, "0 to 0.3 eV": 0.53, "0 to 1.5 eV": 0.43}, "shares_at_the_fermi_level_percent": {"Ir 5d": 38, "Ge 4p": 31, "Ca 3d": 14, "Au 5d": 4, "Ge 4s": 3, "the rest": 9}, "states_at_the_fermi_level_per_eV_per_atom_of_its_element": {"Ca 3d": 0.39, "Ir 5d": 0.69, "Au 5d": 0.23, "Ge 4s": 0.039, "Ge 4p": 0.43}}, "structure": {"cell": {"a": 4.241, "c": 10.288}, "sites": [["Ca", "2g", 0, 0.5, 0.2574], ["Ir", "1a", 0, 0, 0], ["Ir", "2g", 0, 0.5, 0.6254], ["Au", "1b", 0.5, 0.5, 0], ["Ge", "1c", 0.5, 0.5, 0.5], ["Ge", "1d", 0, 0, 0.5], ["Ge", "2g", 0, 0.5, 0.8604]], "relaxed_in": "r²SCAN", "starting_structure": "a calculated one from the Alexandria database"}, "ground_state": {"method": "r²SCAN", "program": "our DFT code", "energy_above_hull_meV_per_atom": 109, "magnetic_order": "none"}, "notes_on_the_results": {"notes": ["Within 1.5 eV of the Fermi level the density of states, per eV and atom and averaged over about 0.1 eV, is highest (0.63) at −0.20 eV. Within 1.5 eV of the Fermi level it is lowest (0.28) at the upper end of that range."]}, "run_times": {"this_property": ["Our DFT code, r²SCAN single point with density of states, 2 runs (10 atoms, 324 k-points, 1,792-point k-mesh for the density of states): 51 to 61 s each on 16 vCPUs (Intel Xeon).", "Of these, the runs added for the analysis of the shells (methods run: r²SCAN) used 14 vCPU-minutes.", "Of these, the runs added for the analysis of the Fermi level (methods run: r²SCAN) used 16 vCPU-minutes.", "A calculation may also rest on runs that weren't added for it."]}}